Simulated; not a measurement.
{"formula": "GeO2", "space_group": "P4_12_12", "property": "quasiparticle band gap", "method": {"name": "G₀W₀ from r²SCAN, without phonons or spin–orbit coupling, but for the values that name the coupling", "program": "dft", "known_error": "In our tests on 25 oxides such as SnO₂, CaO and LaAlO₃, G₀W₀ from r²SCAN missed 12 measured band gaps by 0.4 eV on average, either way, and lay 0.3 above 13 edges of absorption."}, "notes": ["For the gap with spin–orbit coupling, each band edge is moved as the coupling moves it in r²SCAN.", "Excitons absorb light below this gap: by some tens of meV in a covalent semiconductor, by up to several tenths of an eV in an oxide, and by 1 to 4 eV where molecular ions or separate groups, such as NO₂⁻ or VO₄³⁻, hold them.", "The DFT code gives the quasiparticle levels, and our own scripts extrapolate them in plane waves and k-points and interpolate them onto a denser mesh of k-points."], "structure": {"cell": {"a": 4.98, "c": 7.11}, "sites": [["Ge", "4a", 0.1742, 0.1742, 0], ["O", "8b", 0.1671, 0.7742, 0.4573]], "relaxed_in": "r²SCAN", "starting_structure": "a calculated one from the Materials Project"}, "values": {"band_gap_eV": 6.79, "gap_type": "direct", "valence_top_at": "Γ", "conduction_bottom_at": "Γ", "least_direct_gap_eV": 6.79, "numerical_error_eV": 0.08, "quasiparticle_weight_at_valence_top": 0.78, "quasiparticle_weight_at_conduction_bottom": 0.85, "gap_between_the_same_states_in_r²SCAN_eV": 4.2, "gap_between_the_same_states_with_bare_exchange_eV": 14.3, "band_gap_with_spin_orbit_eV": 6.79, "least_direct_gap_with_spin_orbit_eV": 6.79}, "measured": ["Measured on GeO2 (rutile, P42/mnm): band gap 4.6 eV.", "Measured on GeO2 (rutile, P42/mnm): band gap 4.68 eV.", "Measured on GeO2 (rutile, P42/mnm): band gap 4.68 eV (10 K, optical absorption).", "Measured on GeO2 (amorphous): optical gap 5.6 eV (absorption edge, fused glass).", "Measured on GeO2 (rutile, P42/mnm): optical gap 5.35 eV (direct-allowed transition)."], "ground_state": {"method": "r²SCAN", "program": "dft", "energy_above_hull_meV_per_atom": 72, "band_gap_eV": 4.2, "magnetic_order": "none"}, "notes_on_the_results": {"notes": ["On 32 k-points, with the screening and the empty bands cut off at 100 eV, G₀W₀'s gap is an unconverged 6.44 eV. Extrapolating the mesh, from 16 and 32 points, changes that by −0.01 eV. Extrapolating the basis, by runs with harder PAW files and cutoffs of up to 260 eV on a coarser mesh, and by a remainder that is fitted to higher cutoffs in small cells, changes it by +0.36 eV. The numerical error is about ±0.08 eV, mostly from the basis.", "Spin–orbit coupling changes r²SCAN's gap by under 0.02 eV.", "The remaining notes are on the crystal's structure and ground state.", "The crystal lies 72 meV per atom above another structure of this formula, one from the Materials Project in space group P4_2/mnm."]}, "run_times": {"this_property": ["G₀W₀@r²SCAN quasiparticle energies with their ground state, 6 runs (12 atoms): from 5 s (4 k-points, 452 bands, 100 eV screening cutoff) to 66 s (4 k-points, 1,731 bands, 260 eV screening cutoff) on 4 vCPUs (AMD EPYC), summing to 3.0 min.", "r²SCAN single point with band energies (12 atoms, 64 k-points, bands at 5 k-points): 5 s on 4 vCPUs (AMD EPYC 9R45).", "r²SCAN+SOC single point with band energies (12 atoms, 64 k-points, with a search for the band edges over many further k-points): 10 s on 16 vCPUs (AMD EPYC).", "Together these used 15 vCPU-minutes."]}}